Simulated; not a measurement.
{"formula": "HgGa2I2", "space_group": "R-3m", "property": "orbital make-up of the electronic states", "method": {"name": "r²SCAN+rVV10, with Löwdin's projections of the states", "program": "our DFT code", "known_error": "In our tests on 61 crystals, our DFT code and VASP agreed within 0.05 eV on a centre and 1 point on a share nine times in ten, but another choice of orbitals often changes a share by 10 to 60% of itself, and typically moves a centre by 0.1 eV, or by 0.3 for an early metal's d and 0.7 for a metal's p."}, "notes": ["Our DFT code projects the states on free atoms' orbitals, made orthogonal by Löwdin's method, and our own script averages over energy, so counts and shares are approximate.", "A shell's centre is the mean energy of the middle 80% of its filled states, over all its element's atoms, and its marks are the means around their 10% and 90% points. Its count includes its share of the bonds, so a formally empty shell has one too.", "Energies are from the valence-band top, and states are counted down to −17 eV. A shell may have gaps between its marks, so its centre is a mean and needn't be a level. Weight in a distant band can pull a mark far out, and the centre too.", "The shares of the highest filled and the lowest empty state are means over any states that are degenerate with them. Those within 0.3 eV can differ, since a flatter band nearby can outweigh that state.", "The rest of the states lies in shells that aren't named, such as most elements' outer s, or in no orbital, as between the atoms. Most metals' empty p shells aren't projected on, so their neighbours' counts and shares take in part of that weight.", "These states are calculated without spin–orbit coupling, which would split Hg 5d and I 5p.", "The remaining notes are on the crystal's structure and ground state.", "With spin–orbit coupling a gap in r²SCAN+rVV10 is usually too narrow, so it needn't be nearer the real one than the gap without."], "caution": "The crystal's structure or ground state is in some doubt; see the notes after the results.", "values": {"filled_shells": {"Hg 5d": {"electrons_per_atom": 9.9, "centre_eV": -7.76, "lower_mark_eV": -8.3, "upper_mark_eV": -7.3}, "Ga 4s": {"electrons_per_atom": 1.8, "centre_eV": -5.25, "lower_mark_eV": -8.5, "upper_mark_eV": -1.4}, "Ga 4p": {"electrons_per_atom": 1.6, "centre_eV": null, "lower_mark_eV": null, "upper_mark_eV": -2.1}, "I 5p": {"electrons_per_atom": 5.1, "centre_eV": -3.45, "lower_mark_eV": -5.6, "upper_mark_eV": -1.9}}, "shares_within_0.3_eV_of_the_valence_band_top_percent": {"Ga 4s": 44, "I 5p": 24, "Ga 4p": 18, "the rest": 14}, "shares_within_0.3_eV_of_the_conduction_band_bottom_percent": {"Ga 4p": 54, "I 5p": 25, "Ga 4s": 4, "the rest": 17}, "shares_of_the_highest_filled_state_percent": {"Ga 4s": 43, "I 5p": 24, "Ga 4p": 21, "the rest": 11}, "shares_of_the_lowest_empty_state_percent": {"Ga 4p": 50, "I 5p": 27, "Ga 4s": 5, "the rest": 19}}, "structure": {"cell": {"a": 4.421, "c": 28.356}, "sites": [["Hg", "3a", 0, 0, 0], ["Ga", "6c", 0, 0, 0.3854], ["I", "6c", 0, 0, 0.2254]], "relaxed_in": "r²SCAN+rVV10", "starting_structure": "a calculated one from the Alexandria database"}, "ground_state": {"method": "r²SCAN+rVV10", "program": "our DFT code", "energy_above_hull_meV_per_atom": 86, "magnetic_order": "none"}, "notes_on_the_results": {"notes": ["Part of Ga 4p lies far down, among the s bands, which pull its lower mark down to −11.7 eV, and can pull its centre too, which comes out at −4.80 eV, so neither is given as a value.", "The remaining notes are on the crystal's structure and ground state.", "In r²SCAN+rVV10, a gap as narrow as this crystal's is often half the real one, or less."]}, "run_times": {"this_property": ["Our DFT code, r²SCAN+rVV10 single point with density of states (5 atoms, 8×8×8 k-mesh, 15×15×15 k-mesh for the density of states): 9 s on 16 vCPUs (AMD EPYC)."]}}